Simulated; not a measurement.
{"formula": "Li2Pb2NpO6", "space_group": "P-3", "property": "one free layer's structure and bands, and the energy to peel it off the crystal", "method": {"name": "r²SCAN+rVV10, with HSE06 for the gap that is marked so", "program": "dft", "known_error": "Layers with moments or a Hubbard U are all but untested against measurement, and in our tests of r²SCAN+rVV10 on others its exfoliation energies lay within the wide scatter of measurements for three crystals and 35% under the one measurement for a fourth, the gaps of 11 monolayers were on average a fifth narrower than tunnelling spectra give on a substrate (which itself narrows them), and the ionisation energies of three dichalcogenides were within 0.15 eV of the usual values on a substrate, so that with the narrow gaps their affinities came out 0.4 to 0.6 eV too large, while wide-gap BN's ionisation energy was 1.5 eV too small. Those tests were all without HSE06."}, "notes": ["The f electrons may fill other orbitals in each run in HSE06 or with spin–orbit coupling, which isn't checked, so those gaps are less sure.", "The layer's other figures leave out spin–orbit coupling.", "The free layer keeps the order of spins that it has within the crystal, and no other was tried.", "The layer was relaxed with about 14 Å of vacuum between its images, keeping its symmetry, and wasn't tested for distortions or unstable vibrations. Its cell is converged to about 0.3% by its stress, with any steps made between relaxations in fixed cells.", "The space group and the ground state are the bulk crystal's, as are the sizes of the errors in the later notes, though their warnings about the method hold for the layer too.", "The remaining notes are on the crystal's structure and ground state.", "A partly filled 5f shell has several states in r²SCAN, and a calculation can end in one that is up to 0.1 eV per atom above the lowest, with another gap and another ranking of the magnetic orders.", "The ground state's moments on neptunium are the spins alone, without the orbital moments that spin–orbit coupling brings. The real moments on neptunium, and their order, may be quite different, or they may vanish.", "r²SCAN puts the filled 5f levels of neptunium too high and the empty ones too low, so the real gap may be much wider than r²SCAN's, as it was by 1.5 to 2 eV in our tests of three dioxides.", "With spin–orbit coupling a gap in r²SCAN+rVV10 is usually too narrow, so it needn't be nearer the real one than the gap without.", "r²SCAN+rVV10 can choose the wrong magnetic order, or give one to a crystal that really has none."], "caution": "Some of these results are doubtful; see the notes after them.", "structure": {"free_layer": {"layer_group_in_its_standard_setting": "p-3", "cell": {"a": 5.327, "b": 5.327, "gamma": 120.0}, "columns": ["element", "x", "y", "height_Å", "moment_within_its_sphere_μB"], "atoms": [["Li", 0.3333, 0.6667, -0.602, 0.0], ["Li", 0.6667, 0.3333, 0.602, 0.0], ["Pb", 0.6667, 0.3333, -2.474, 0.0], ["Pb", 0.3333, 0.6667, 2.474, 0.0], ["Np", 0.0, 0.0, 0.0, 1.02], ["O", 0.3274, 0.3143, -1.155, -0.04], ["O", 0.6857, 0.0131, -1.155, -0.04], ["O", 0.9869, 0.6726, -1.155, -0.04], ["O", 0.0131, 0.3274, 1.155, -0.04], ["O", 0.3143, 0.9869, 1.155, -0.04], ["O", 0.6726, 0.6857, 1.155, -0.04]], "relaxed_in": "r²SCAN+rVV10"}, "bulk_crystal": {"cell": {"a": 5.352, "c": 6.996}, "sites": [["Li", "2d", "1/3", "2/3", 0.0861], ["Pb", "2d", "1/3", "2/3", 0.6476], ["Np", "1a", 0, 0, 0], ["O", "6g", 0.012, 0.3259, 0.8353]], "relaxed_in": "r²SCAN+rVV10", "starting_structure": "a calculated one from the Alexandria database"}}, "values": {"exfoliation_energy_meV_per_Å2": 14.1, "exfoliation_energy_meV_per_atom": 32, "exfoliation_energy_from_a_better_stacking_meV_per_Å2": 15.1, "layer_band_gap_eV": 2.09, "layer_gap_is_direct": true, "layer_valence_top_at": "Γ", "layer_conduction_bottom_at": "Γ", "layer_band_gap_hse06_eV": 3.67, "layer_band_gap_with_spin_orbit_eV": 1.86, "layer_ionisation_energy_eV": 4.63, "layer_electron_affinity_eV": 2.54, "layer_magnetic_order": "ferromagnetic", "layer_net_moment_μB_per_formula_unit": 1.0, "layer_thickness_between_outermost_nuclei_Å": 4.95, "layer_strain_when_freed_percent": -0.5, "layer_spacing_in_the_crystal_Å": 7.0, "shortest_contact_between_layers_Å": 3.72}, "ground_state": {"method": "r²SCAN+rVV10", "program": "dft", "energy_above_hull_meV_per_atom": 63, "magnetic_order": "ferromagnetic", "kind_of_order_is_decided_in_this_method": false}, "notes_on_the_results": {"notes": ["By an estimate from runs of rigid layers, the crystal would gain 0.9 meV/Å² by sliding its layers to another stacking.", "Where the edges lie is less sure than the gap, since other valleys may come close.", "In HSE06, by the DFT code, at the same positions and without spin–orbit coupling, the layer's gap is 3.67 eV. The crystal's gap in HSE06 is 3.12 eV.", "In the DFT code's r²SCAN+rVV10, the layer's gap is 1.86 eV with spin–orbit coupling and 2.09 eV without. The run with the coupling was started with the spins along the layer's normal.", "The layer keeps about the crystal's gap, which suggests that its f electrons fill the same orbitals. If they don't, the exfoliation energy may be far off.", "The shortest contact between the crystal's layers is Pb–Pb, which may be partly a chemical bond, unlike those in the van der Waals crystals of our tests.", "The remaining notes are on the crystal's structure and ground state.", "The magnetic order is undecided, since the lowest states are too close to rank with confidence.", "The gap depends on the order: in r²SCAN+rVV10 and on the same k-points, another state, with opposed spins and no net moment, has a gap that is 0.06 eV wider."]}, "run_times": {"this_property": ["r²SCAN+rVV10 single point, 5 runs (11 atoms, spin-polarised): from 28 s to 56 s (both of those: 100 k-points) on 4 vCPUs (Intel Xeon), summing to 3.6 min.", "r²SCAN+rVV10 single point (11 atoms, 100 k-points, spin-polarised): 26 s on 16 vCPUs (Intel Xeon).", "r²SCAN+rVV10 relaxation in a fixed cell, 3 runs (11 atoms, 25 k-points, spin-polarised, cell with vacuum): from 38 s (4 steps) to 60 s (7 steps) on 16 vCPUs (Intel Xeon), summing to 2.4 min.", "r²SCAN+rVV10 single point with band energies, 3 runs (11 atoms, spin-polarised, cell with vacuum): from 24 s to 29 s (both of those: 25 k-points, bands at 41 k-points) on 16 vCPUs (Intel Xeon), summing to 79 s.", "r²SCAN+rVV10 single point with band energies, 2 runs (11 atoms, 25 k-points, bands at 6 k-points, spin-polarised, cell with vacuum): 47 to 48 s each on 4 vCPUs (Intel Xeon).", "HSE06 single point with band energies, 3 runs (11 atoms, spin-polarised): from 57 s (48 k-points, bands at 4 k-points) to 3.6 min (32 k-points, bands at 1 k-point, cell with vacuum) on 16 vCPUs, summing to 6.1 min.", "HSE06 single point with band energies (11 atoms, 32 k-points, bands at 1 k-point, spin-polarised, cell with vacuum): 2.3 min on 32 vCPUs (Intel Xeon).", "PBEsol+U single point, 4 runs (11 atoms, spin-polarised): from 11 s (9 k-points, cell with vacuum) to 14 s (18 k-points) on 4 vCPUs (Intel Xeon), summing to 50 s.", "PBEsol+U search for the lowest filling of the orbitals, 2 runs (11 atoms, spin-polarised, light settings): 1.7 min (9 k-points, cell with vacuum) and 2.3 min (18 k-points) on 4 vCPUs (Intel Xeon).", "r²SCAN+rVV10+SOC single point with band energies, 2 runs (11 atoms, 32 k-points, cell with vacuum): 99 s (bands at 12 k-points) and 3.3 min (with a search for the band edges over many further k-points) on 16 vCPUs (Intel Xeon).", "Together these used 6.0 vCPU-hours."]}}